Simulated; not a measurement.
{"formula": "Li5MgAu6", "space_group": "P2/m", "property": "relaxed structure and formation energy", "method": {"name": "r²SCAN", "program": "dft", "known_error": "On alloys and other crystals with few anions or none in our tests, it missed measured formation enthalpies by 0.05 eV per atom and volumes by 1.5% on average. Its competing phases and elements may have used any of our builds. Put on one zero, their energies agreed within 0.13 meV per atom in nine of ten, but about one magnetic run in fifty ended in another state."}, "notes": ["A learned potential took the relaxation's first steps, and DFT finished it. No distortion of lower symmetry was looked for, except any that an order of spins or orbitals brings, so the crystal may be unstable against one.", "The values with spin–orbit coupling rest on a further run, with no atom moved. All the others leave it out.", "The hull is built from a list of measured and predicted phases of these elements, in the same method. Most of those were relaxed by a learned potential and then loosely by DFT, which in a few left the potential's cell as it was.", "In our tests the cohesive energies of 22 transition metals missed by 0.4 eV per atom on average, and a compound carries its elements' errors in proportion.", "The states at the Fermi level are averaged over about 0.1 eV.", "A label such as Li1 counts that element's sites, in the structure's order.", "The formation energy is relative to bcc Li, hcp Mg and fcc Au.", "Our list of phases has no other structure of this formula, so none was compared."], "values": {"formation_energy_eV_per_atom": -0.546, "energy_above_hull_meV_per_atom": 3, "cohesive_energy_eV_per_atom": 3.06, "band_gap_eV": 0.0, "states_at_fermi_level_per_eV_per_atom": 0.24, "unenhanced_sommerfeld_coefficient_mJ_per_K2_per_mol_of_atoms": 0.57, "density_g_per_cm3": 11.24, "volume_Å3_per_atom": 15.27, "magnetic_order": "none", "formation_energy_with_spin_orbit_eV_per_atom": -0.542, "band_gap_with_spin_orbit_eV": 0.0, "states_at_fermi_level_with_spin_orbit_per_eV_per_atom": 0.24, "dimensions_of_bonding": 3, "is_polar": false, "nearest_neighbours_Å": {"Li–Au": 2.66, "Mg–Au": 2.75}, "neighbours": {"Li1": "8 Au (4 at 2.67 and 4 at 2.73 Å), 2 Li at 3.02 Å and 2 Mg at 3.13 Å", "Li2": "8 Au at 2.66 to 2.70 Å and 6 Li at 3.02 to 3.23 Å", "Li3": "8 Au at 2.69 to 2.74 Å, 3 Li (1 at 3.04 and 2 at 3.13 Å) and 2 Mg at 3.04 and 3.20 Å", "Mg": "8 Au (4 at 2.75 and 4 at 2.76 Å) and 6 Li (2 at 3.04, 2 at 3.13 and 2 at 3.20 Å)", "Au1": "6 Li (2 at 2.66, 2 at 2.67 and 2 at 2.74 Å), 2 Mg at 2.75 Å and 3 Au (1 at 3.00 and 2 at 3.06 Å)", "Au2": "7 Li at 2.67 to 2.73 Å, 1 Mg at 2.76 Å and 6 Au at 2.99 to 3.24 Å"}, "lowest_mixture_of_other_formulas": [{"formula": "LiAu", "space_group": "Pmma", "share_of_atoms": 0.667, "formation_energy_eV_per_atom": -0.534, "structure_is_by_analogy": true}, {"formula": "LiMgAu2", "space_group": "Fm-3m", "share_of_atoms": 0.333, "formation_energy_eV_per_atom": -0.58, "structure_is_by_analogy": true}], "energy_above_that_mixture_meV_per_atom": 3}, "structure": {"cell": {"a": 4.42, "b": 6.262, "c": 6.873, "beta": 105.55}, "sites": [["Li", "1a", 0, 0, 0], ["Li", "2m", 0.3336, 0, 0.6691], ["Li", "2n", 0.3349, 0.5, 0.6674], ["Mg", "1b", 0, 0.5, 0], ["Au", "2j", 0.5, 0.2397, 0], ["Au", "4o", 0.1707, 0.2456, 0.3397]], "relaxed_in": "r²SCAN", "before_relaxation": {"source": "a calculated one from the Alexandria database", "space_group": "P2/m", "cell": {"a": 4.467, "b": 6.361, "c": 6.93, "beta": 105.69}, "sites": [["Li", "1a", 0, 0, 0], ["Li", "2m", 0.3299, 0, 0.6693], ["Li", "2n", 0.3314, 0.5, 0.6677], ["Mg", "1b", 0, 0.5, 0], ["Au", "2j", 0.5, 0.241, 0], ["Au", "4o", 0.1741, 0.2466, 0.3403]]}}, "notes_on_the_results": {"notes": ["The relaxed crystal is itself among the listed phases, one from Alexandria.", "No lower state came from starting with parallel spins."]}, "run_times": {"relaxation_and_ground_state": ["The learned potential PET-MAD, first guess at the structure, which DFT may not use (12 atoms): 15 s on 4 vCPUs (AMD EPYC).", "r²SCAN single point, 2 runs (12 atoms): 13 s (180 k-points, light settings) and 21 s (60 k-points, spin-polarised) on 4 vCPUs (Intel Xeon).", "r²SCAN single point, 3 runs (12 atoms): from 8 s (180 k-points, spin-polarised, light settings) to 16 s (480 k-points) on 16 vCPUs (Intel Xeon), summing to 36 s.", "r²SCAN relaxation (12 atoms, 192 k-points, 6 steps): 16 s on 16 vCPUs (Intel Xeon).", "r²SCAN single point with band energies (12 atoms, 270 k-points, bands at 366 k-points): 22 s on 16 vCPUs (Intel Xeon).", "r²SCAN single point with density of states (12 atoms, 112 k-points, 896-point k-mesh for the density of states): 17 s on 16 vCPUs (Intel Xeon).", "r²SCAN+SOC single point with density of states (12 atoms, 112 k-points, 896-point k-mesh for the density of states): 54 s on 16 vCPUs (Intel Xeon).", "Together these used 42 vCPU-minutes."]}}